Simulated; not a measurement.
{"formula": "LaNiPtSb2", "space_group": "P4/nmm", "property": "orbital make-up of the electronic states", "method": {"name": "r²SCAN, with Löwdin's projections of the states", "program": "our DFT code", "known_error": "In our tests on 61 crystals, our DFT code and VASP agreed within 0.05 eV on a centre and 1 point on a share nine times in ten, but another choice of orbitals often changes a share by 10 to 60% of itself, and typically moves a centre by 0.1 eV, or by 0.3 for an early metal's d and 0.7 for a metal's p."}, "notes": ["Our DFT code projects the states on free atoms' orbitals, made orthogonal by Löwdin's method, and our own script averages over energy, so counts and shares are approximate.", "A shell's centre is the mean energy of the middle 80% of its filled states, over all its element's atoms, and its marks are the means around their 10% and 90% points. Its count includes its share of the bonds, so a formally empty shell has one too.", "Energies are from the Fermi level, and states are counted down to −12 eV, or −17 for La 5d, Sb 5s and Sb 5p. A shell may have gaps between its marks, so its centre is a mean and needn't be a level. Weight in a distant band can pull a mark far out, and the centre too.", "Densities of states are of both spins, and are converged to about 5%, except beside narrow peaks and in dips. Those at the Fermi level are averaged over about 0.1 eV, so beside a steep edge they take in its tail.", "The rest of the states lies in shells that aren't named, such as most elements' outer s, or in no orbital, as between the atoms. Most metals' empty p shells aren't projected on, so their neighbours' counts and shares take in part of that weight.", "The d shell of La is wide enough to take in part of the neighbours' states, so its weight in the filled states and at the Fermi level can be too high.", "The f shell of La is empty in the free atom, so its count is mixed in from other states, and its weight in the filled states and at the Fermi level depends much on the projection.", "These states are calculated without spin–orbit coupling, which would split Pt 5d and Sb 5p."], "values": {"filled_shells": {"La 5d": {"electrons_per_atom": 2.2, "centre_eV": -2.88, "lower_mark_eV": null, "upper_mark_eV": -0.5}, "La 4f": {"electrons_per_atom": 0.2, "centre_eV": -1.91, "lower_mark_eV": -5.2, "upper_mark_eV": -0.2}, "Ni 3d": {"electrons_per_atom": 8.9, "centre_eV": -2.19, "lower_mark_eV": -3.6, "upper_mark_eV": -1.2}, "Pt 5d": {"electrons_per_atom": 9.1, "centre_eV": -3.49, "lower_mark_eV": -5.3, "upper_mark_eV": -1.4}, "Sb 5s": {"electrons_per_atom": 1.6, "centre_eV": -10.16, "lower_mark_eV": -11.5, "upper_mark_eV": -4.6}, "Sb 5p": {"electrons_per_atom": 3.4, "centre_eV": -3.95, "lower_mark_eV": -6.2, "upper_mark_eV": -1.0}}, "states_at_the_fermi_level_per_eV_per_atom": 0.34, "mean_states_per_eV_per_atom_in_ranges_from_the_fermi_level": {"−1.5 to 0 eV": 0.63, "−0.3 to 0 eV": 0.36, "0 to 0.3 eV": 0.41, "0 to 1.5 eV": 0.41}, "shares_at_the_fermi_level_percent": {"Sb 5p": 29, "La 5d": 21, "Ni 3d": 18, "Pt 5d": 17, "La 4f": 5, "Sb 5s": 3, "the rest": 7}, "states_at_the_fermi_level_per_eV_per_atom_of_its_element": {"La 5d": 0.36, "La 4f": 0.089, "Ni 3d": 0.3, "Pt 5d": 0.3, "Sb 5s": 0.029, "Sb 5p": 0.25}}, "structure": {"origin_choice": 2, "cell": {"a": 4.636, "c": 9.979}, "sites": [["La", "2c", 0.25, 0.25, 0.246], ["Ni", "2c", 0.25, 0.25, 0.6114], ["Pt", "2a", 0.75, 0.25, 0], ["Sb", "2b", 0.75, 0.25, 0.5], ["Sb", "2c", 0.25, 0.25, 0.8612]], "relaxed_in": "r²SCAN", "starting_structure": "a calculated one from the Open Quantum Materials Database"}, "ground_state": {"method": "r²SCAN", "program": "our DFT code", "energy_above_hull_meV_per_atom": 44, "magnetic_order": "none"}, "notes_on_the_results": {"notes": ["Part of La 5d lies far down, among the s bands, which pull its lower mark down to −8.4 eV, so that isn't given as a value.", "Within 1.5 eV of the Fermi level the density of states, per eV and atom and averaged over about 0.1 eV, is highest (0.89) at −1.35 eV. Within 1.5 eV of the Fermi level it is lowest (0.30) at +1.00 eV."]}, "run_times": {"this_property": ["Our DFT code, r²SCAN single point with density of states (10 atoms, 256 k-points, 1,372-point k-mesh for the density of states): 21 s on 16 vCPUs (AMD EPYC)."]}}